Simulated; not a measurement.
{"material": "Pd(111) on LaPO₄(010) (monazite structure)", "family": "metal films on oxides and halides", "design": {"metal": "Pd(111)", "substrate": "LaPO4(010)"}, "interface": "Pd(111) on LaPO₄(010) (monazite structure)", "metal_structure": "fcc", "model": "A clean film on a clean face, at 0 K. It is strained to a common cell with at least six of its atoms to a layer, and never to a smaller one or a multiple of that, even where the two lattices match, so it usually meets the face at many different sites. The work of adhesion is the work to part them, or twice the metal's surface energy if that is less. The contact angle follows from it by the Young–Dupré equation.", "method": "r²SCAN+rVV10 with PAW at 450 eV, in the DFT code. The learned potential PET-MAD searched for the face's reconstruction and the film's placing, and DFT relaxed the lowest that it found, with the ceramic's lower half held and the film's outer layers rigid. There is no dipole correction. Each material's crystal and surface energy, and an insulator's band edges, were calculated once beforehand, and aren't among this design's timed runs.", "check_against_measurements": {"summary": "The work of adhesion was compared with published wetting, mostly read at second hand (Harding 1970, Ogino 1973, Li 1992, Gladkikh 2015, and others). Nearly all is of liquid drops, whose works were divided by 0.78, the median ratio of the liquids' measured tensions to the calculated surface energies. On 46 pairs, changes were 0.73 J/m² off, against 0.84 for predicting none, but changes of substrate alone were no better than predicting none, and Fe, Co and Ni on silica came out about 1 J/m² too low. So the least change is supported only for a change of metal. A single contact angle, fitted to all pairs, does better, at 0.60. Pairs that reacted in the laboratory were left out, though some are allowed here, such as Ti on MgO. The angle was not scored, and the height and the barrier are unchecked. Three pairs that were found later, on Y₂O₃ and BaTiO₃, were missed by 0.4 to 0.6 J/m², and leave those figures nearly as they are. Only 16 of the listed crystals were compared, so the rest are unchecked, as are films of Sb, Bi and compounds.", "properties": {"work of adhesion": {"bar": "missed, with an error in a change of 0.73 J/m² where at most 0.45 was allowed, and 73% of signs right where 80% were needed", "least_change_taken_as_resolved": "0.8 J/m²"}}, "failed": {"a work of adhesion's change between two substrates": "an error in a change of 0.68 J/m², against a bar of 0.45 and 0.60 for predicting no change"}}, "work_of_adhesion_J_per_m2": 0.72, "work_to_part_J_per_m2": 0.72, "work_to_part_before_sides_relax_J_per_m2": 0.81, "work_to_part_by_PET_MAD_J_per_m2": 0.4, "given_back_as_sides_relax_J_per_m2": {"film": 0.01, "ceramic": 0.07}, "contact_angle_degrees": 128, "metal_surface_energy_J_per_m2": 1.89, "ceramic_surface_energy_mean_of_both_faces_J_per_m2": 0.8, "first_layer_above_highest_ceramic_atom_angstrom": 1.94, "first_layer_to_nearest_ceramic_atom": {"Pd–O": {"least_angstrom": 2.2, "mean_angstrom": 2.96, "film_atoms": 20, "film_atoms_near_the_least": 5, "near_means_within_angstrom": 0.35}, "Pd–La": {"least_angstrom": 2.96, "mean_angstrom": 3.8, "film_atoms": 20, "film_atoms_near_the_least": 3, "near_means_within_angstrom": 0.35}, "Pd–P": {"least_angstrom": 3.19, "mean_angstrom": 3.91, "film_atoms": 20, "film_atoms_near_the_least": 7, "near_means_within_angstrom": 0.35}}, "in_the_top_angstrom_of_a_cell_of_the_bare_face": "2 O and 1 P", "area_angstrom2": 129.4, "film_principal_strains": [0.049, -0.0598], "angle_as_laid_between_film_shortest_in_plane_bond_and_face_shortest_repeat_degrees": 20.3, "k_mesh": [3, 2, 1], "electron_barrier_with_HSE06_edges_eV": 4.21, "ceramic_HSE06_gap_on_its_mesh_eV": 7.56, "barrier_range_over_the_middle_atoms_eV": 0.3, "barrier_definition": "The bulk's HSE06 conduction edge, lined up on the electrostatic potential at the slab's middle atoms, less the slab's r²SCAN+rVV10 Fermi level. The range is the span of those atoms' line-ups. That span is between single sites of a thin, relaxed slab, and isn't the mean's error. In 173 test designs the innermost atoms alone moved the mean by at most about 0.25 eV.", "bulk_HSE06_and_r2SCAN_edges_seconds_on_16_CPUs": 391, "crystals": ["LaPO₄ is indexed in P21/c, with a = 6.492 Å, b = 7.067 Å, c = 8.277 Å, β = 126.6°, as DFT relaxed it. It started from the Crystallography Open Database's entry 9001647, which PET-MAD relaxed first."], "structure_relaxed_by_PET_MAD": {"cell_angstrom": [[-0.528, -10.419, 0.0], [12.151, -5.209, 0.0], [0.0, 0.0, 33.579]], "elements": ["O", "O", "O", "O", "O", "O", "La", "La", "La", "P", "P", "P", "O", "O", "O", "O", "O", "O", "O", "O", "O", "O", "O", "O", "P", "P", "P", "La", "La", "La", "O", "O", "O", "O", "O", "O", "O", "O", "O", "O", "O", "O", "La", "La", "La", "P", "P", "P", "O", "O", "O", "O", "O", "O", "O", "O", "O", "O", "O", "O", "P", "P", "P", "La", "La", "La", "O", "O", "O", "O", "O", "O", "O", "O", "O", "O", "O", "O", "La", "La", "La", "P", "P", "P", "O", "O", "O", "O", "O", "O", "O", "O", "O", "O", "O", "O", "P", "P", "P", "La", "La", "La", "O", "O", "O", "O", "O", "O", "O", "O", "O", "O", "O", "O", "La", "La", "La", "P", "P", "P", "O", "O", "O", "O", "O", "O", "O", "O", "O", "O", "O", "O", "P", "P", "P", "La", "La", "La", "O", "O", "O", "O", "O", "O", "Pd", "Pd", "Pd", "Pd", "Pd", "Pd", "Pd", "Pd", "Pd", "Pd", "Pd", "Pd", "Pd", "Pd", "Pd", "Pd", "Pd", "Pd", "Pd", "Pd", "Pd", "Pd", "Pd", "Pd", "Pd", "Pd", "Pd", "Pd", "Pd", "Pd", "Pd", "Pd", "Pd", "Pd", "Pd", "Pd", "Pd", "Pd", "Pd", "Pd", "Pd", "Pd", "Pd", "Pd", "Pd", "Pd", "Pd", "Pd", "Pd", "Pd", "Pd", "Pd", "Pd", "Pd", "Pd", "Pd", "Pd", "Pd", "Pd", "Pd", "Pd", "Pd", "Pd", "Pd", "Pd", "Pd", "Pd", "Pd", "Pd", "Pd", "Pd", "Pd", "Pd", "Pd", "Pd", "Pd", "Pd", "Pd", "Pd", "Pd"], "positions_angstrom": [[2.139, -10.893, 5.5], [10.416, -10.893, 5.5], [6.541, -5.684, 5.5], [4.531, -11.709, 6.146], [0.657, -6.499, 6.146], [8.934, -6.499, 6.146], [1.017, -9.073, 6.584], [9.294, -9.073, 6.584], [5.42, -3.864, 6.584], [3.025, -11.661, 6.48], [11.302, -11.661, 6.48], [7.428, -6.452, 6.48], [7.369, -10.659, 6.805], [3.495, -5.45, 6.805], [11.772, -5.45, 6.805], [3.136, -2.728, 6.654], [10.884, -13.147, 6.654], [7.01, -7.938, 6.654], [3.155, -8.014, 6.962], [11.432, -8.014, 6.962], [7.029, -13.224, 6.962], [2.948, -10.836, 7.815], [11.225, -10.836, 7.815], [7.35, -5.627, 7.815], [3.487, -6.699, 7.71], [11.764, -6.699, 7.71], [7.361, -11.908, 7.71], [5.243, -9.479, 7.718], [1.369, -4.27, 7.718], [9.646, -4.27, 7.718], [4.874, -6.979, 8.296], [1.0, -1.769, 8.296], [8.749, -12.188, 8.296], [6.303, -11.581, 8.793], [2.429, -6.371, 8.793], [10.706, -6.371, 8.793], [0.838, -9.247, 8.957], [9.115, -9.247, 8.957], [5.241, -4.038, 8.957], [2.824, -3.491, 9.569], [10.573, -13.91, 9.569], [6.698, -8.7, 9.569], [1.954, -11.283, 10.035], [10.231, -11.283, 10.035], [6.357, -6.073, 10.035], [4.278, -3.548, 10.058], [-0.125, -8.757, 10.058], [8.152, -8.757, 10.058], [4.196, -9.74, 10.044], [0.321, -4.531, 10.044], [8.598, -4.531, 10.044], [4.62, -2.124, 10.494], [0.218, -7.334, 10.494], [8.495, -7.334, 10.494], [4.413, -7.331, 10.982], [0.538, -2.122, 10.982], [8.287, -12.54, 10.982], [-0.02, -9.798, 11.201], [8.257, -9.798, 11.201], [4.383, -4.588, 11.201], [4.04, -8.786, 11.26], [0.166, -3.577, 11.26], [7.915, -13.996, 11.26], [6.1, -11.353, 11.27], [2.226, -6.144, 11.27], [10.503, -6.144, 11.27], [2.534, -8.741, 11.612], [10.811, -8.741, 11.612], [6.937, -3.531, 11.612], [4.926, -9.386, 12.364], [1.051, -4.177, 12.364], [9.328, -4.177, 12.364], [2.295, -11.452, 12.478], [10.572, -11.452, 12.478], [6.697, -6.242, 12.478], [4.682, -12.099, 13.232], [0.81, -6.894, 13.227], [9.09, -6.888, 13.227], [1.127, -9.492, 13.6], [9.403, -9.489, 13.596], [5.514, -4.284, 13.59], [3.708, -1.622, 13.589], [11.46, -12.045, 13.582], [7.587, -6.833, 13.582], [7.226, -11.033, 13.649], [3.328, -5.817, 13.642], [11.634, -5.813, 13.664], [3.33, -3.072, 13.881], [11.088, -13.497, 13.874], [7.214, -8.286, 13.871], [3.121, -8.274, 14.389], [11.4, -8.269, 14.368], [6.995, -13.493, 14.375], [3.03, -11.079, 14.798], [11.308, -11.087, 14.793], [7.44, -5.874, 14.792], [3.459, -6.84, 14.804], [11.743, -6.848, 14.817], [7.338, -12.066, 14.803], [5.276, -9.547, 14.814], [1.387, -4.336, 14.816], [9.688, -4.342, 14.807], [4.942, -6.885, 15.211], [1.06, -1.7, 15.269], [8.809, -12.124, 15.25], [6.4, -11.564, 15.911], [2.53, -6.339, 15.921], [10.804, -6.353, 15.927], [0.916, -9.268, 16.098], [9.176, -9.261, 16.077], [5.247, -4.059, 16.051], [2.82, -3.435, 16.598], [10.625, -13.842, 16.583], [6.739, -8.64, 16.568], [1.952, -11.372, 17.162], [10.215, -11.364, 17.133], [6.339, -6.136, 17.105], [4.226, -3.702, 17.164], [-0.135, -8.9, 17.179], [8.13, -8.904, 17.168], [4.27, -10.052, 17.066], [0.238, -4.706, 16.997], [8.668, -4.79, 17.009], [4.566, -2.369, 17.869], [0.208, -7.57, 17.886], [8.46, -7.576, 17.885], [4.501, -7.638, 17.951], [0.643, -2.425, 18.136], [8.398, -12.867, 18.096], [-0.151, -10.12, 18.121], [8.13, -10.138, 18.093], [4.234, -4.927, 18.094], [4.227, -9.11, 18.298], [0.226, -3.894, 18.314], [8.481, -3.909, 18.27], [6.192, -11.724, 18.378], [2.357, -6.555, 18.419], [10.58, -6.489, 18.412], [2.775, -9.192, 18.818], [10.911, -9.099, 18.797], [6.972, -3.894, 18.554], [5.301, -9.618, 19.269], [1.184, -4.634, 19.261], [9.308, -4.625, 19.356], [7.557, -20.442, 21.279], [5.159, -18.89, 21.304], [2.747, -17.302, 21.303], [0.361, -15.728, 21.341], [10.067, -19.406, 21.231], [7.706, -17.84, 21.275], [5.266, -16.284, 21.256], [2.915, -14.699, 21.305], [0.49, -13.113, 21.344], [10.25, -16.806, 21.358], [7.793, -15.222, 21.36], [5.4, -13.691, 21.259], [3.015, -12.096, 21.275], [0.582, -10.528, 21.278], [10.373, -14.183, 21.32], [7.944, -12.612, 21.309], [5.044, -21.52, 21.36], [2.54, -19.906, 21.297], [0.194, -18.347, 21.277], [9.947, -22.004, 21.276], [8.455, -21.721, 23.572], [6.066, -20.168, 23.596], [3.642, -18.59, 23.583], [1.227, -17.017, 23.573], [10.989, -20.68, 23.567], [8.61, -19.121, 23.545], [6.17, -17.57, 23.539], [3.785, -15.988, 23.577], [1.397, -14.413, 23.601], [11.131, -18.084, 23.595], [8.71, -16.523, 23.605], [6.325, -14.967, 23.557], [3.928, -13.375, 23.565], [1.508, -11.805, 23.57], [11.258, -15.471, 23.594], [8.856, -13.907, 23.604], [6.446, -12.356, 23.583], [4.025, -10.766, 23.577], [1.106, -19.619, 23.577], [10.849, -23.282, 23.569], [9.329, -23.022, 25.832], [6.926, -21.46, 25.832], [4.522, -19.897, 25.832], [2.118, -18.334, 25.832], [-0.286, -16.771, 25.832], [9.461, -20.418, 25.832], [7.058, -18.855, 25.832], [4.654, -17.292, 25.832], [2.25, -15.729, 25.832], [-0.154, -14.166, 25.832], [9.593, -17.813, 25.832], [7.19, -16.25, 25.832], [4.786, -14.687, 25.832], [2.382, -13.124, 25.832], [-0.022, -11.562, 25.832], [9.726, -15.208, 25.832], [7.322, -13.645, 25.832], [4.918, -12.082, 25.832], [2.514, -10.52, 25.832], [0.11, -8.957, 25.832], [7.815, -20.244, 28.079], [5.411, -18.681, 28.079], [3.007, -17.118, 28.079], [0.603, -15.556, 28.079], [10.351, -19.202, 28.079], [7.947, -17.639, 28.079], [5.543, -16.076, 28.079], [3.139, -14.514, 28.079], [0.735, -12.951, 28.079], [10.483, -16.597, 28.079], [8.079, -15.034, 28.079], [5.675, -13.472, 28.079], [3.271, -11.909, 28.079], [0.867, -10.346, 28.079], [10.615, -13.993, 28.079], [8.211, -12.43, 28.079], [5.279, -21.286, 28.079], [2.875, -19.723, 28.079], [0.471, -18.16, 28.079], [10.219, -21.807, 28.079]]}, "structure_relaxed_by_DFT": {"cell_angstrom": [[-0.528, -10.419, 0.0], [12.151, -5.209, 0.0], [0.0, 0.0, 33.579]], "elements": ["O", "O", "O", "O", "O", "O", "La", "La", "La", "P", "P", "P", "O", "O", "O", "O", "O", "O", "O", "O", "O", "O", "O", "O", "P", "P", "P", "La", "La", "La", "O", "O", "O", "O", "O", "O", "O", "O", "O", "O", "O", "O", "La", "La", "La", "P", "P", "P", "O", "O", "O", "O", "O", "O", "O", "O", "O", "O", "O", "O", "P", "P", "P", "La", "La", "La", "O", "O", "O", "O", "O", "O", "O", "O", "O", "O", "O", "O", "La", "La", "La", "P", "P", "P", "O", "O", "O", "O", "O", "O", "O", "O", "O", "O", "O", "O", "P", "P", "P", "La", "La", "La", "O", "O", "O", "O", "O", "O", "O", "O", "O", "O", "O", "O", "La", "La", "La", "P", "P", "P", "O", "O", "O", "O", "O", "O", "O", "O", "O", "O", "O", "O", "P", "P", "P", "La", "La", "La", "O", "O", "O", "O", "O", "O", "Pd", "Pd", "Pd", "Pd", "Pd", "Pd", "Pd", "Pd", "Pd", "Pd", "Pd", "Pd", "Pd", "Pd", "Pd", "Pd", "Pd", "Pd", "Pd", "Pd", "Pd", "Pd", "Pd", "Pd", "Pd", "Pd", "Pd", "Pd", "Pd", "Pd", "Pd", "Pd", "Pd", "Pd", "Pd", "Pd", "Pd", "Pd", "Pd", "Pd", "Pd", "Pd", "Pd", "Pd", "Pd", "Pd", "Pd", "Pd", "Pd", "Pd", "Pd", "Pd", "Pd", "Pd", "Pd", "Pd", "Pd", "Pd", "Pd", "Pd", "Pd", "Pd", "Pd", "Pd", "Pd", "Pd", "Pd", "Pd", "Pd", "Pd", "Pd", "Pd", "Pd", "Pd", "Pd", "Pd", "Pd", "Pd", "Pd", "Pd"], "positions_angstrom": [[2.139, -10.893, 5.5], [10.416, -10.893, 5.5], [6.541, -5.684, 5.5], [4.531, -11.709, 6.146], [0.657, -6.499, 6.146], [8.934, -6.499, 6.146], [1.017, -9.073, 6.584], [9.294, -9.073, 6.584], [5.42, -3.864, 6.584], [3.025, -11.661, 6.48], [11.302, -11.661, 6.48], [7.428, -6.452, 6.48], [7.369, -10.659, 6.805], [3.495, -5.45, 6.805], [11.772, -5.45, 6.805], [3.136, -2.728, 6.654], [10.884, -13.147, 6.654], [7.01, -7.938, 6.654], [3.155, -8.014, 6.962], [11.432, -8.014, 6.962], [7.029, -13.224, 6.962], [2.948, -10.836, 7.815], [11.225, -10.836, 7.815], [7.35, -5.627, 7.815], [3.487, -6.699, 7.71], [11.764, -6.699, 7.71], [7.361, -11.908, 7.71], [5.243, -9.479, 7.718], [1.369, -4.27, 7.718], [9.646, -4.27, 7.718], [4.874, -6.979, 8.296], [1.0, -1.769, 8.296], [8.749, -12.188, 8.296], [6.303, -11.581, 8.793], [2.429, -6.371, 8.793], [10.706, -6.371, 8.793], [0.838, -9.247, 8.957], [9.115, -9.247, 8.957], [5.241, -4.038, 8.957], [2.824, -3.491, 9.569], [10.573, -13.91, 9.569], [6.698, -8.7, 9.569], [1.954, -11.283, 10.035], [10.231, -11.283, 10.035], [6.357, -6.073, 10.035], [4.278, -3.548, 10.058], [-0.125, -8.757, 10.058], [8.152, -8.757, 10.058], [4.196, -9.74, 10.044], [0.321, -4.531, 10.044], [8.598, -4.531, 10.044], [4.62, -2.124, 10.494], [0.218, -7.334, 10.494], [8.495, -7.334, 10.494], [4.413, -7.331, 10.982], [0.538, -2.122, 10.982], [8.287, -12.54, 10.982], [-0.02, -9.798, 11.201], [8.257, -9.798, 11.201], [4.383, -4.588, 11.201], [4.04, -8.786, 11.26], [0.166, -3.577, 11.26], [7.915, -13.996, 11.26], [6.1, -11.353, 11.27], [2.226, -6.144, 11.27], [10.503, -6.144, 11.27], [2.534, -8.741, 11.612], [10.811, -8.741, 11.612], [6.937, -3.531, 11.612], [4.926, -9.386, 12.364], [1.051, -4.177, 12.364], [9.328, -4.177, 12.364], [2.295, -11.452, 12.478], [10.572, -11.452, 12.478], [6.697, -6.242, 12.478], [4.682, -12.098, 13.235], [0.81, -6.892, 13.229], [9.089, -6.887, 13.229], [1.123, -9.485, 13.581], [9.399, -9.484, 13.579], [5.512, -4.279, 13.574], [3.705, -1.626, 13.589], [11.457, -12.048, 13.583], [7.584, -6.837, 13.582], [7.224, -11.042, 13.639], [3.329, -5.827, 13.635], [11.633, -5.822, 13.655], [3.33, -3.079, 13.883], [11.087, -13.503, 13.876], [7.214, -8.293, 13.872], [3.116, -8.286, 14.39], [11.392, -8.282, 14.366], [6.99, -13.504, 14.376], [3.022, -11.084, 14.8], [11.302, -11.091, 14.795], [7.433, -5.879, 14.795], [3.459, -6.85, 14.795], [11.74, -6.859, 14.807], [7.337, -12.074, 14.792], [5.275, -9.55, 14.794], [1.387, -4.342, 14.796], [9.687, -4.345, 14.787], [4.94, -6.896, 15.21], [1.055, -1.713, 15.264], [8.807, -12.128, 15.244], [6.397, -11.565, 15.9], [2.528, -6.344, 15.912], [10.799, -6.357, 15.915], [0.905, -9.267, 16.08], [9.171, -9.255, 16.065], [5.241, -4.062, 16.039], [2.81, -3.445, 16.603], [10.61, -13.853, 16.592], [6.728, -8.649, 16.571], [1.946, -11.38, 17.138], [10.212, -11.363, 17.12], [6.342, -6.141, 17.095], [4.223, -3.708, 17.151], [-0.141, -8.906, 17.164], [8.125, -8.908, 17.154], [4.271, -10.058, 17.054], [0.245, -4.723, 16.984], [8.673, -4.801, 17.0], [4.568, -2.369, 17.848], [0.207, -7.573, 17.871], [8.453, -7.575, 17.872], [4.492, -7.631, 17.918], [0.625, -2.417, 18.087], [8.379, -12.849, 18.042], [-0.14, -10.125, 18.109], [8.137, -10.139, 18.084], [4.24, -4.928, 18.089], [4.23, -9.103, 18.269], [0.231, -3.889, 18.28], [8.489, -3.896, 18.237], [6.175, -11.722, 18.334], [2.341, -6.551, 18.379], [10.565, -6.481, 18.375], [2.784, -9.185, 18.809], [10.918, -9.11, 18.776], [6.984, -3.9, 18.547], [5.311, -9.606, 19.238], [1.212, -4.598, 19.231], [9.352, -4.573, 19.325], [7.517, -20.407, 21.246], [5.101, -18.859, 21.235], [2.709, -17.273, 21.279], [0.321, -15.69, 21.297], [10.024, -19.374, 21.16], [7.652, -17.807, 21.23], [5.228, -16.251, 21.246], [2.875, -14.67, 21.277], [0.448, -13.073, 21.284], [10.212, -16.777, 21.329], [7.755, -15.192, 21.3], [5.375, -13.661, 21.226], [2.993, -12.07, 21.246], [0.532, -10.484, 21.251], [10.326, -14.153, 21.277], [7.91, -12.582, 21.268], [5.009, -21.483, 21.326], [2.481, -19.871, 21.225], [0.148, -18.307, 21.248], [9.919, -21.974, 21.253], [8.446, -21.726, 23.521], [6.061, -20.167, 23.536], [3.648, -18.602, 23.519], [1.213, -17.024, 23.523], [10.984, -20.687, 23.51], [8.613, -19.126, 23.482], [6.169, -17.576, 23.489], [3.777, -15.993, 23.532], [1.388, -14.417, 23.541], [11.128, -18.097, 23.531], [8.696, -16.523, 23.544], [6.318, -14.97, 23.507], [3.921, -13.381, 23.518], [1.5, -11.814, 23.515], [11.254, -15.476, 23.544], [8.849, -13.912, 23.543], [6.437, -12.36, 23.526], [4.013, -10.77, 23.522], [1.107, -19.63, 23.52], [10.843, -23.29, 23.522], [9.357, -23.031, 25.762], [6.954, -21.468, 25.762], [4.55, -19.906, 25.762], [2.146, -18.343, 25.762], [-0.258, -16.78, 25.762], [9.489, -20.426, 25.762], [7.086, -18.864, 25.762], [4.682, -17.301, 25.762], [2.278, -15.738, 25.762], [-0.126, -14.175, 25.762], [9.621, -17.822, 25.762], [7.218, -16.259, 25.762], [4.814, -14.696, 25.762], [2.41, -13.133, 25.762], [0.006, -11.57, 25.762], [9.754, -15.217, 25.762], [7.35, -13.654, 25.762], [4.946, -12.091, 25.762], [2.542, -10.528, 25.762], [0.138, -8.966, 25.762], [7.843, -20.253, 28.008], [5.439, -18.69, 28.008], [3.035, -17.127, 28.008], [0.631, -15.564, 28.008], [10.379, -19.211, 28.008], [7.975, -17.648, 28.008], [5.571, -16.085, 28.008], [3.167, -14.522, 28.008], [0.763, -12.96, 28.008], [10.511, -16.606, 28.008], [8.107, -15.043, 28.008], [5.703, -13.48, 28.008], [3.299, -11.918, 28.008], [0.895, -10.355, 28.008], [10.643, -14.001, 28.008], [8.239, -12.439, 28.008], [5.307, -21.295, 28.008], [2.903, -19.732, 28.008], [0.499, -18.169, 28.008], [10.247, -21.816, 28.008]]}, "run_times": ["search of a film's placings with PET-MAD (224 atoms): 229 s on 16 vCPUs (AMD EPYC).", "r²SCAN+rVV10 relaxation of a slab, 5 runs (80 to 224 atoms): 73 to 877 s each on 16 vCPUs (AMD EPYC).", "r²SCAN+rVV10 levels of a slab (224 atoms): 250 s on 16 vCPUs (AMD EPYC)."]}